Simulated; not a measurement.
{"formula": "Cu2Al2SeS3", "space_group": "C2", "property": "self-trapping of a carrier as a small polaron", "of": {"carrier": "hole"}, "method": {"name": "r²SCAN supercell at one k-point, searched from several distortions in PBEsol, with the carrier's self-interaction avoided by taking its energy from an orbital of the distorted, neutral cell and its forces from a run with a twentieth of it", "program": "VASP 6.6.1, with our DFT code for the permittivities", "known_error": "In 34 cases in oxides and halides, of which only three were free holes, it agreed with measurement on whether a carrier traps itself."}, "notes": ["A starting distortion around a single atom was calculated for Cu, S and Se, and for no other element.", "Only a few of the crystal's bonds and sites were distorted, so a trap elsewhere isn't ruled out.", "The remaining notes are on the crystal's structure and ground state.", "r²SCAN puts Cu's and Ag's filled d levels too high, so such a compound's gap is typically 0.6 to 1.1 eV too narrow, and can close."], "structure": {"cell": {"a": 11.871, "b": 5.365, "c": 5.369, "beta": 116.57}, "sites": [["Cu", "4c", 0.1321, 0, 0.8676], ["Al", "4c", 0.1274, 0.5205, 0.3839], ["Se", "2a", 0, 0.2625, 0], ["S", "2b", 0, 0.7578, 0.5], ["S", "4c", 0.2501, 0.2652, 0.7413]], "relaxed_in": "r²SCAN", "starting_structure": "a calculated one from the Open Quantum Materials Database"}, "values": {"trapping_energy_eV": 0.0}, "ground_state": {"method": "r²SCAN", "program": "our DFT code", "energy_above_hull_meV_per_atom": 5, "magnetic_order": "none"}, "notes_on_the_results": {"notes": ["The supercell has 48 atoms, and its images lie 10.0 Å apart. In that cell, at one mean-value k-point, away from Γ, VASP relaxed seven starting distortions with PBEsol, in which none bound the hole, and then the likeliest of them with r²SCAN. In r²SCAN, at that k-point, the undistorted cell's highest filled orbital is 72% on Cu, 17% on S and 10% on Se, counting only what lies within spheres about the atoms.", "No self-trapped hole was found. From the likeliest starting structure it spread too far to count as localised in both functionals, even when the forces that it exerts on the atoms were artificially increased. So the trapping energy is given as 0. A large polaron, wider than the cell, isn't ruled out."]}, "run_times": {"this_property": ["Our DFT code, r²SCAN single point (8 atoms, 60 k-points): 7 s on 4 vCPUs (AMD EPYC).", "Our DFT code, r²SCAN DFPT Γ-point phonons, permittivity and Born charges with their ground state (8 atoms, 96 k-points, further k-points of its own for the field's response): 36 s on 16 vCPUs (AMD EPYC)."]}}